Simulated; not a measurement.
{"formula": "TlMgUCl6", "space_group": "P-31c", "property": "band gap", "method": {"name": "HSE06, without phonons or spin–orbit coupling", "program": "dft", "known_error": "We have no test on such magnets, and in our tests on four magnetic dioxides of actinides HSE06 missed the measured gap by 0.3 eV on average."}, "notes": ["The least direct gap is taken within one spin.", "Spin–orbit coupling, which is left out, may narrow this gap.", "In our tests on 202 insulators with thallium, it took 0.15 eV off the gap in the median, and up to 1.0.", "The remaining notes are on the crystal's structure and ground state.", "The ground state's moments on uranium are the spins alone, without the orbital moments that spin–orbit coupling brings. The real moments on uranium, and their order, may be quite different, or they may vanish.", "r²SCAN+U can choose the wrong magnetic order, or give one to a crystal that really has none."], "caution": "The crystal's structure or ground state is in some doubt; see the notes after the results.", "values": {"band_gap_eV": 3.09, "gap_type": "indirect, but nearly direct", "valence_top_at": "M", "conduction_bottom_at": "Γ", "least_direct_gap_eV": 3.1, "least_direct_gap_at": "Γ", "band_gap_with_spin_orbit_eV": null, "sizes_of_the_largest_moments_within_atomic_spheres_μB": {"U": 2.72}}, "structure": {"cell": {"a": 6.947, "c": 13.617}, "sites": [["Tl", "2b", 0, 0, 0], ["Mg", "2c", "1/3", "2/3", 0.25], ["U", "2d", "2/3", "1/3", 0.25], ["Cl", "12i", 0.0276, 0.3844, 0.1415]], "relaxed_in": "r²SCAN+U (U = 1 eV on uranium)", "starting_structure": "a calculated one from the Alexandria database"}, "ground_state": {"method": "r²SCAN+U", "program": "dft", "energy_above_hull_meV_per_atom": 49, "band_gap_eV": 2.5, "band_gap_with_spin_orbit_eV": 1.96, "magnetic_order": "ferromagnetic", "kind_of_order_is_decided_in_this_method": false}, "notes_on_the_results": {"notes": ["Both edges belong to the majority spin.", "HSE06 with spin–orbit coupling isn't set up here for magnets. The change that the coupling makes in r²SCAN+U would leave a gap of 2.55 eV, but what it does to this partly filled shell there needn't hold in HSE06.", "The remaining notes are on the crystal's structure and ground state.", "The magnetic order is undecided, since the lowest states are too close to rank with confidence."]}, "run_times": {"this_property": ["HSE06 single point with band energies (18 atoms, 18 k-points, bands at 4 k-points, spin-polarised): 4.9 min on 16 vCPUs (Intel Xeon).", "HSE06 single point with band energies (18 atoms, 18 k-points, bands at 4 k-points, spin-polarised): 3.3 min on 32 vCPUs (Intel Xeon).", "PBEsol+U single point, 8 runs (18 atoms, 12 k-points, spin-polarised): 30 s to 11 min each on 4 vCPUs (Intel Xeon), summing to 53 min.", "PBEsol+U search for the lowest filling of the orbitals (18 atoms, 12 k-points, spin-polarised, light settings): 18 min on 4 vCPUs (Intel Xeon).", "Together these used 7.9 vCPU-hours."]}}